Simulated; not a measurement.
{"material": "amorphous SiO₂/largely crystalline HfO₂ with an oxide layer of 50% Ba and 50% Li", "family": "dipole layers between amorphous silica and largely crystalline hafnia", "design": {"dopant": "Li", "codopant": "Ba", "share": 50}, "added_cations_1e14_per_cm2": {"Ba": 3.63, "Li": 3.63}, "method": "Learned potentials made this structure. NEP89 quenched the two films, and PET-MAD relaxed them, and then, with every mass set to 25 u, melted the middle of the stack at 5000 K, held it at 3200 K for 4.5 ps, cooled it to 1400 K in 9 ps and then to 100 K, and relaxed it. r²SCAN at 500 eV (PAW, Γ point, dipole correction) then relaxed it for up to 12 steps, towards 0.12 eV/Å. Atoms tagged 0 stayed where the potentials put them, and those tagged 2 moved as one body. The undoped stacks' and crystalline oxides' values were calculated beforehand in the DFT code, with the same PAW files. A threshold shift is the vacuum step of a blank, which is the same stack with a layer of HfO₂, less this stack's.", "check_against_measurements": "This method missed its check: for six elements, differences between mean shifts were 0.32 V off, where 0.25 was allowed and predicting no change gives 0.44. That supports a large change's direction, and not its size. The other quantities are unchecked. No measured shift was compared for Ba. No measured shift was compared for Li.", "limits": "There is no silicon channel, gate metal or fixed charge, and the layer was put at the interface by hand. The potentials have no explicit long-range electrostatics. PET-MAD's energies favour large dipoles more than r²SCAN's do, so it probably exaggerates differences between layers. The slab's free faces can set its gap. The melt's height is fixed by an assumed volume for each oxide, which the added thickness mostly repeats.", "note": "This is one small glass. Its step scatters from glass to glass by 0.6 to 1.2 V, depending on the layer, so only the mean of many is a prediction. A state's shares are as the DFT code divides it among the atoms, and another division would give other shares.", "zero_of_the_shifts": "The blank only adds HfO₂ to HfO₂, which should shift nothing, yet its vacuum step lies 0.26 ± 0.05 V from that of the stack with no layer, for an unknown cause. So the zero of these shifts is unsure by about that much, and those from the blank were mostly more negative than the measured ones.", "threshold_shift_of_all_cells_V": {"mean": -1.158, "standard_error": 0.077, "cells": 126, "mean_from_the_stack_with_no_layer": -0.893}, "r2SCAN": {"vacuum_step_hafnia_less_silica_eV": -0.556, "slab_gap_eV": 3.575, "highest_filled_state_shares": {"Si": 0.0, "O": 0.93, "Hf": 0.04, "Li": 0.03, "Ba": 0.01}, "lowest_empty_state_shares": {"Si": 0.03, "O": 0.53, "Hf": 0.11, "Li": 0.09, "Ba": 0.24}, "threshold_shift_V": -1.536, "largest_force_left_eV_per_angstrom": 0.115, "dopants": {"Ba": {"effective_coordination_number": 6.42, "oxygen_bond_angstrom": 2.745, "share_of_its_oxygens_on_Si": 0.35, "share_of_its_oxygens_on_Hf": 0.78}, "Li": {"effective_coordination_number": 2.89, "oxygen_bond_angstrom": 1.91, "share_of_its_oxygens_on_Si": 0.55, "share_of_its_oxygens_on_Hf": 0.55}}, "Si_O_Si_bridges": 45, "oxygens_on_one_Si": 6, "O_O_bonds": 0}, "structure_from_the_learned_potentials": {"cell_angstrom": [10.5, 10.5, 29.0], "elements": "Si O Si Si Si O O O O Si O O Si O O O O O Si O O Si O O Si Si O Si O Si O O O O Si O O Si O Si O O O Si Si O Si Si Si O Si O O O Si O O O O O O O O Si O O O O O Si O O O Hf Hf Hf Hf Hf Hf O Hf O Hf O O O O O Hf Hf O O O O Hf O O O Hf O O O O O Hf O O O O Hf Hf Hf Hf O O O O O O O O Hf O Hf O O O Hf O O O O Hf O O O O Hf O Hf O O Hf O Li Ba O O Ba Ba Ba Li Li O O O Li O", "tags": "11110110001110111110001100100110001001000111100100111100011001000011011112122121111121212221122221111212121121221211221111211221112211222222122211111111111111", "positions_angstrom": [[9.148, 8.757, 12.231], [8.453, 10.256, 12.137], [6.484, 7.689, 12.151], [2.322, 7.381, 9.818], [8.864, 7.868, 6.622], [10.071, 2.007, 12.142], [1.597, 6.028, 10.523], [5.533, 2.681, 6.96], [7.373, 4.471, 6.32], [2.384, 2.802, 9.175], [10.01, 5.956, 15.097], [9.258, 3.902, 10.6], [4.956, 5.0, 11.967], [10.433, 10.126, 8.851], [4.436, 10.151, 10.871], [8.704, 1.263, 10.033], [9.252, 8.189, 10.659], [3.285, 1.756, 9.989], [8.065, 7.518, 9.731], [9.747, 3.645, 5.671], [7.304, 3.575, 8.764], [9.928, 2.061, 6.051], [5.423, 3.583, 12.657], [1.765, 4.967, 15.14], [4.35, 5.27, 9.08], [6.373, 3.944, 7.47], [2.5, 8.415, 10.963], [0.784, 9.171, 7.838], [3.167, 4.187, 8.96], [1.829, 5.568, 12.044], [10.415, 8.95, 13.157], [6.188, 0.344, 5.941], [8.029, 0.079, 7.786], [1.421, 7.861, 8.524], [0.101, 3.293, 11.249], [2.064, 2.247, 7.712], [4.922, 0.519, 8.294], [5.925, 2.11, 12.152], [10.311, 8.581, 6.701], [8.949, 4.845, 6.452], [3.718, 6.763, 9.159], [1.428, 6.668, 13.168], [7.941, 7.818, 12.87], [8.524, 4.524, 9.308], [4.626, 0.881, 9.853], [1.906, 10.106, 7.155], [2.13, 1.106, 6.579], [8.707, 1.241, 11.639], [5.07, 1.144, 6.793], [5.334, 5.141, 7.811], [4.432, 9.981, 12.487], [5.536, 8.817, 12.813], [5.779, 1.816, 10.569], [7.992, 5.918, 9.89], [7.746, 10.481, 6.181], [3.649, 1.097, 5.995], [9.071, 6.394, 5.947], [5.201, 4.886, 10.4], [3.398, 5.18, 12.372], [9.815, 1.931, 7.68], [0.899, 1.515, 5.58], [3.237, 9.716, 13.532], [9.45, 4.824, 8.009], [9.256, 0.728, 8.619], [8.181, 7.773, 8.107], [7.981, 8.925, 5.741], [0.876, 4.259, 12.277], [7.55, 2.125, 12.449], [8.751, 1.072, 5.463], [1.046, 6.386, 14.763], [6.685, 7.948, 10.54], [1.033, 2.898, 10.023], [1.788, 8.92, 19.601], [7.029, 9.104, 23.107], [5.167, 7.524, 17.805], [8.779, 6.52, 22.008], [5.276, 1.268, 22.006], [3.542, 4.91, 19.412], [5.276, 6.518, 22.01], [10.27, 3.436, 18.242], [6.871, 5.076, 19.416], [5.255, 3.78, 19.663], [0.166, 4.182, 16.248], [5.712, 2.808, 16.311], [1.775, 10.399, 23.477], [8.793, 5.86, 19.727], [0.032, 5.112, 21.529], [1.76, 6.319, 19.832], [0.028, 9.107, 23.108], [1.776, 6.518, 22.013], [0.024, 10.361, 21.524], [1.776, 0.967, 19.825], [3.471, 6.188, 17.833], [3.525, 10.356, 21.522], [0.028, 3.855, 23.11], [7.028, 2.382, 21.718], [1.775, 2.705, 23.534], [5.232, 6.306, 19.852], [6.962, 9.975, 19.317], [4.948, 7.59, 15.827], [6.709, 8.849, 17.542], [8.778, 7.956, 23.535], [0.033, 0.853, 17.769], [5.276, 10.397, 23.479], [8.785, 1.97, 18.002], [0.028, 7.637, 21.718], [3.547, 3.504, 17.878], [8.924, 3.14, 15.942], [8.775, 10.398, 23.483], [3.533, 10.081, 19.385], [8.778, 1.269, 22.008], [3.528, 9.105, 23.106], [0.021, 9.99, 19.32], [1.777, 7.958, 23.536], [5.316, 0.968, 19.844], [0.287, 8.78, 17.567], [7.029, 10.355, 21.522], [3.526, 7.631, 21.721], [5.205, 8.924, 19.53], [8.75, 9.04, 19.394], [3.426, 8.834, 17.66], [5.317, 2.349, 18.207], [0.027, 2.389, 21.715], [1.894, 2.264, 18.21], [0.475, 5.826, 17.616], [7.028, 7.631, 21.719], [8.774, 5.147, 23.48], [1.842, 7.568, 17.997], [8.832, 1.13, 19.822], [3.604, 0.995, 17.857], [5.277, 2.705, 23.532], [3.523, 5.104, 21.526], [0.185, 5.008, 19.462], [6.55, 5.889, 17.586], [7.025, 5.105, 21.524], [3.526, 2.382, 21.719], [5.275, 5.146, 23.482], [3.526, 3.853, 23.11], [8.779, 2.706, 23.536], [1.774, 1.27, 22.004], [7.427, 3.4, 18.45], [5.278, 7.956, 23.533], [7.027, 3.853, 23.108], [1.777, 5.148, 23.489], [7.207, 3.935, 16.624], [1.002, 10.216, 15.383], [5.837, 6.229, 12.544], [1.381, 2.605, 16.275], [4.252, 4.817, 15.622], [8.716, 7.39, 17.032], [5.481, 10.294, 15.755], [3.501, 8.034, 14.759], [1.671, 8.645, 12.507], [5.187, 0.926, 13.003], [1.738, 7.604, 15.597], [1.824, 3.742, 19.665], [8.4, 2.862, 14.186], [7.03, 0.888, 17.772]]}, "structure_after_r2SCAN": {"cell_angstrom": [10.5, 10.5, 29.0], "elements": "Si O Si Si Si O O O O Si O O Si O O O O O Si O O Si O O Si Si O Si O Si O O O O Si O O Si O Si O O O Si Si O Si Si Si O Si O O O Si O O O O O O O O Si O O O O O Si O O O Hf Hf Hf Hf Hf Hf O Hf O Hf O O O O O Hf Hf O O O O Hf O O O Hf O O O O O Hf O O O O Hf Hf Hf Hf O O O O O O O O Hf O Hf O O O Hf O O O O Hf O O O O Hf O Hf O O Hf O Li Ba O O Ba Ba Ba Li Li O O O Li O", "tags": "11110110001110111110001100100110001001000111100100111100011001000011011112122121111121212221122221111212121121221211221111211221112211222222122211111111111111", "positions_angstrom": [[9.157, 8.723, 12.208], [8.461, 10.227, 12.148], [6.49, 7.68, 12.134], [2.324, 7.367, 9.795], [8.864, 7.868, 6.622], [10.075, 1.974, 12.118], [1.586, 6.006, 10.438], [5.533, 2.681, 6.96], [7.373, 4.471, 6.32], [2.384, 2.802, 9.175], [10.11, 5.863, 14.854], [9.257, 3.88, 10.592], [4.993, 4.988, 11.908], [10.433, 10.126, 8.851], [4.459, 10.119, 10.795], [8.69, 1.24, 10.028], [9.254, 8.181, 10.634], [3.275, 1.75, 9.994], [8.063, 7.507, 9.723], [9.747, 3.645, 5.671], [7.304, 3.575, 8.764], [9.928, 2.061, 6.051], [5.462, 3.582, 12.61], [1.903, 4.939, 14.907], [4.35, 5.27, 9.08], [6.373, 3.944, 7.47], [2.524, 8.411, 10.925], [0.784, 9.171, 7.838], [3.167, 4.187, 8.96], [1.856, 5.525, 11.944], [10.435, 8.908, 13.108], [6.188, 0.344, 5.941], [8.029, 0.079, 7.786], [1.421, 7.861, 8.524], [0.099, 3.258, 11.224], [2.064, 2.247, 7.712], [4.922, 0.519, 8.294], [5.918, 2.098, 12.105], [10.311, 8.581, 6.701], [8.949, 4.845, 6.452], [3.718, 6.763, 9.159], [1.467, 6.671, 13.006], [7.948, 7.794, 12.852], [8.525, 4.518, 9.308], [4.622, 0.888, 9.836], [1.906, 10.106, 7.155], [2.13, 1.106, 6.579], [8.712, 1.204, 11.63], [5.07, 1.144, 6.793], [5.334, 5.141, 7.811], [4.422, 9.956, 12.405], [5.55, 8.829, 12.762], [5.775, 1.833, 10.52], [8.006, 5.91, 9.896], [7.746, 10.481, 6.181], [3.649, 1.097, 5.995], [9.071, 6.394, 5.947], [5.262, 4.884, 10.35], [3.423, 5.135, 12.242], [9.815, 1.931, 7.68], [0.899, 1.515, 5.58], [3.226, 9.69, 13.434], [9.45, 4.824, 8.009], [9.256, 0.728, 8.619], [8.181, 7.773, 8.107], [7.981, 8.925, 5.741], [0.918, 4.216, 12.215], [7.537, 2.078, 12.407], [8.751, 1.072, 5.463], [1.144, 6.342, 14.593], [6.686, 7.938, 10.522], [1.007, 2.854, 9.982], [1.951, 8.861, 19.307], [7.178, 9.035, 22.776], [5.319, 7.449, 17.509], [8.928, 6.451, 21.678], [5.425, 1.199, 21.675], [3.687, 4.846, 19.091], [5.425, 6.448, 21.679], [10.406, 3.37, 17.938], [7.022, 5.012, 19.102], [5.402, 3.724, 19.339], [0.294, 4.095, 15.97], [5.912, 2.769, 15.993], [1.924, 10.33, 23.146], [8.941, 5.8, 19.391], [0.18, 5.042, 21.198], [1.908, 6.251, 19.517], [0.177, 9.038, 22.777], [1.925, 6.449, 21.682], [0.173, 10.292, 21.193], [1.931, 0.909, 19.493], [3.613, 6.13, 17.523], [3.674, 10.287, 21.191], [0.177, 3.785, 22.779], [7.177, 2.312, 21.387], [1.924, 2.636, 23.203], [5.386, 6.246, 19.517], [7.116, 9.916, 19.009], [5.091, 7.496, 15.536], [6.862, 8.77, 17.246], [8.928, 7.886, 23.204], [0.169, 0.795, 17.466], [5.425, 10.328, 23.148], [8.917, 1.9, 17.68], [0.177, 7.568, 21.387], [3.708, 3.439, 17.556], [9.052, 3.054, 15.693], [8.924, 10.328, 23.152], [3.681, 10.018, 19.062], [8.927, 1.2, 21.677], [3.677, 9.035, 22.776], [0.158, 9.927, 19.023], [1.926, 7.889, 23.206], [5.469, 0.916, 19.507], [0.417, 8.726, 17.311], [7.178, 10.285, 21.192], [3.675, 7.561, 21.39], [5.351, 8.867, 19.224], [8.89, 8.965, 19.103], [3.58, 8.779, 17.341], [5.48, 2.301, 17.889], [0.176, 2.32, 21.384], [2.056, 2.204, 17.899], [0.631, 5.764, 17.315], [7.177, 7.562, 21.388], [8.923, 5.078, 23.149], [1.988, 7.512, 17.708], [8.963, 1.047, 19.5], [3.757, 0.931, 17.512], [5.426, 2.636, 23.201], [3.672, 5.035, 21.196], [0.334, 4.943, 19.145], [6.692, 5.794, 17.256], [7.174, 5.036, 21.193], [3.675, 2.312, 21.388], [5.424, 5.077, 23.151], [3.675, 3.784, 22.779], [8.928, 2.636, 23.205], [1.923, 1.201, 21.673], [7.582, 3.326, 18.17], [5.426, 7.887, 23.202], [7.176, 3.784, 22.777], [1.926, 5.079, 23.158], [7.346, 3.945, 16.378], [1.13, 10.26, 15.184], [5.84, 6.222, 12.514], [1.513, 2.521, 15.956], [4.41, 4.768, 15.352], [8.87, 7.325, 16.782], [5.592, 10.225, 15.52], [3.564, 7.998, 14.643], [1.689, 8.598, 12.464], [5.146, 0.923, 12.92], [1.832, 7.56, 15.409], [1.976, 3.679, 19.331], [8.276, 2.821, 14.076], [7.183, 0.809, 17.434]]}, "run_times": ["melt and quench of 2 cells with the learned potential PET-MAD, 64 runs (158 atoms): 1,966 to 4,964 s each on 4 vCPUs (AMD EPYC, Intel Xeon).", "r²SCAN relaxation, 126 runs (158 atoms): 101 to 1,729 s each on 16 vCPUs (AMD EPYC, Intel Xeon).", "HSE06 single point, 4 runs (158 atoms): 410 to 620 s each on 16 vCPUs (AMD EPYC)."]}